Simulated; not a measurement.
{"formula": "LiSrBO3", "space_group": "P2_1/c", "property": "an insulator's quasiparticle gap, as photoemission measures it", "method": {"name": "G₀W₀, starting from the crystal as relaxed in r²SCAN", "program": "dft", "settings": {"start": "r²SCAN"}, "as_run": ["G₀W₀ from r²SCAN, by the DFT code, on the structure that r²SCAN relaxed in the DFT code, with the screening's full dependence on frequency and without spin–orbit coupling or phonons."], "by_quantity": ["band gap, least direct gap: G₀W₀ from r²SCAN"], "in_general": "One step of many-body perturbation theory corrects a starting functional's band edges for screened exchange and correlation. Excitons, phonons and spin–orbit coupling, which usually lower absorption edges, are left out. Started from r²SCAN it averaged 0.1 eV above 24 simple solids' measured gaps, and started from HSE06 0.3, scattering by 0.2. From r²SCAN, shallow filled d levels left gaps too narrow, by 1.4 eV in CuCl and 0.5 in ZnO, probably partly because our basis is incomplete. The DFT code calculates the quasiparticle levels. Our own scripts extrapolate them in plane waves and k-points, interpolate the corrections onto the crystal's denser bands, and for heavy atoms may estimate spin–orbit coupling from its effect in r²SCAN.", "caveats": ["Leaving out phonons usually makes such a gap too wide, but G₀W₀ itself can fall short here, and the two errors then partly cancel: against measured gaps with the phonons' narrowing removed, G₀W₀ from r²SCAN was 0.3 eV too narrow in MgO and 0.9 in LiF."]}, "notes": ["G₀W₀ from r²SCAN, by the DFT code, on the structure that r²SCAN relaxed in the DFT code, with the screening's full dependence on frequency and without spin–orbit coupling or phonons."], "caution": "Some of these results are doubtful; see the notes after them.", "structure": {"cell": {"a": 6.478, "b": 6.699, "c": 7.682, "beta": 122.64}, "sites": [["Li", "4e", 0.0915, 0.0918, 0.1937], ["Sr", "4e", 0.3347, 0.6238, 0.135], ["B", "4e", 0.2359, 0.135, 0.9256], ["O", "4e", 0.0582, 0.1123, 0.7168], ["O", "4e", 0.2574, 0.5098, 0.5621], ["O", "4e", 0.3851, 0.1997, 0.4924]], "relaxed_in": "r²SCAN", "starting_structure": "a measured one from the Crystallography Open Database"}, "values": {"band_gap_by_G₀W₀_from_r²SCAN_in_eV": 7.53, "least_direct_gap_by_G₀W₀_from_r²SCAN_in_eV": 7.8, "excess_of_the_least_direct_gap_over_the_band_gap_by_G₀W₀_from_r²SCAN_in_eV": 0.27}, "notes_on_the_results": {"notes": ["Band gap by G₀W₀: 7.53 eV, indirect, from the zone-boundary point k = (0.5, 0, 0) to Γ. The least direct gap is 7.80 eV, at a point near k = (0.02, 0, 0.06). Here k is in the reciprocal axes of the conventional cell.", "In r²SCAN, G₀W₀'s two edge states lie 5.16 eV apart. With bare exact exchange in place of r²SCAN's exchange and correlation they would lie 14.7 eV apart, so screening takes back 7.2 eV. The quasiparticles' weights Z are 0.80 at the top and 0.87 at the bottom.", "Convergence: 27 k-points, with the screening and the empty bands cut off at 100 eV, give an unconverged 6.85 eV. Extrapolating the mesh, from 12 and 27 points, changes that by 0.00 eV. Extrapolating the basis, by runs with harder PAW files and cutoffs of up to 260 eV on a coarser mesh, and by a remainder that is fitted to higher cutoffs in small cells, changes it by +0.68 eV. An edge lies between the mesh's points, where the correction is interpolated. The numerical error is about ±0.10 eV, mostly from the basis.", "Leaving out phonons usually makes such a gap too wide, but G₀W₀ itself can fall short here, and the two errors then partly cancel: against measured gaps with the phonons' narrowing removed, G₀W₀ from r²SCAN was 0.3 eV too narrow in MgO and 0.9 in LiF. Spin–orbit coupling changes r²SCAN's gap by under 0.02 eV."], "on_the_method": {"caveats": ["An edge lies between the mesh's points, where the correction is interpolated. The numerical error is about ±0.10 eV, mostly from the basis."], "uncertainty_of_the_calculation": {"band gap": "0.1 eV"}}}, "run_times": {"this_calculation": ["G₀W₀@r²SCAN quasiparticle energies with their ground state, 4 runs (24 atoms): from 8 s (2 k-points, 705 bands, 100 eV screening cutoff) to 37 s (2 k-points, 1,419 bands, 165 eV screening cutoff) on 4 vCPUs (AMD EPYC), summing to 1.7 min.", "G₀W₀@r²SCAN quasiparticle energies with their ground state, 2 runs (24 atoms): 16 s (3×3×3 k-mesh, 705 bands, 100 eV screening cutoff) and 61 s (2 k-points, 2,741 bands, 260 eV screening cutoff) on 16 vCPUs (AMD EPYC).", "r²SCAN single point with band energies (24 atoms, 36 k-points, bands at 12 k-points): 8 s on 4 vCPUs (AMD EPYC).", "r²SCAN+SOC single point with band energies (24 atoms, 36 k-points, with a search for the band edges over many further k-points): 20 s on 16 vCPUs (AMD EPYC).", "Together these used 33 vCPU-minutes."]}}